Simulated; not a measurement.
{"formula": "NiRhCuAl", "space_group": "F-43m", "property": "relaxed structure and formation energy", "method": {"name": "r²SCAN", "program": "dft", "known_error": "On alloys and other crystals with few anions or none in our tests, it missed measured formation enthalpies by 0.05 eV per atom and volumes by 1.5% on average. Its competing phases and elements may have used any of our builds. Put on one zero, their energies agreed within 0.13 meV per atom in nine of ten, but about one magnetic run in fifty ended in another state."}, "notes": ["A learned potential took the relaxation's first steps, and DFT finished it. No distortion of lower symmetry was looked for, except any that an order of spins or orbitals brings, so the crystal may be unstable against one.", "The hull is built from a list of measured and predicted phases of these elements, in the same method. Most of those were relaxed by a learned potential and then loosely by DFT, which in a few left the potential's cell as it was.", "In our tests the cohesive energies of 22 transition metals missed by 0.4 eV per atom on average, and a compound carries its elements' errors in proportion.", "The states at the Fermi level are averaged over about 0.1 eV.", "The formation energy is relative to ferromagnetic fcc Ni, fcc Rh, fcc Cu and fcc Al.", "Our list of phases has no other structure of this formula, so none was compared."], "values": {"formation_energy_eV_per_atom": -0.486, "energy_above_hull_meV_per_atom": 97, "cohesive_energy_eV_per_atom": 4.88, "band_gap_eV": 0.0, "states_at_fermi_level_per_eV_per_atom": 0.34, "unenhanced_sommerfeld_coefficient_mJ_per_K2_per_mol_of_atoms": 0.79, "density_g_per_cm3": 8.6, "volume_Å3_per_atom": 12.17, "magnetic_order": "none", "dimensions_of_bonding": 3, "is_polar": false, "nearest_neighbours_Å": {"Ni–Al": 2.51, "Ni–Cu": 2.51, "Rh–Cu": 2.51}, "neighbours": {"Ni": "4 Cu at 2.51 Å, 4 Al at 2.51 Å and 6 Rh at 2.90 Å", "Rh": "4 Cu at 2.51 Å, 4 Al at 2.51 Å and 6 Ni at 2.90 Å", "Cu": "4 Ni at 2.51 Å, 4 Rh at 2.51 Å and 6 Al at 2.90 Å", "Al": "4 Ni at 2.51 Å, 4 Rh at 2.51 Å and 6 Cu at 2.90 Å"}, "lowest_mixture_of_other_formulas": [{"formula": "RhAl", "space_group": "Pm-3m", "share_of_atoms": 0.5, "formation_energy_eV_per_atom": -1.167, "structure_is_from": "the Materials Project"}, {"formula": "Cu", "share_of_atoms": 0.25}, {"formula": "Ni", "share_of_atoms": 0.25}], "energy_above_that_mixture_meV_per_atom": 97}, "structure": {"cell": {"a": 5.796}, "sites": [["Ni", "4a", 0, 0, 0], ["Rh", "4b", 0.5, 0.5, 0.5], ["Cu", "4c", 0.25, 0.25, 0.25], ["Al", "4d", 0.75, 0.75, 0.75]], "relaxed_in": "r²SCAN", "before_relaxation": {"source": "a calculated one from the Alexandria database", "space_group": "F-43m", "cell": {"a": 5.861}, "sites": [["Ni", "4a", 0, 0, 0], ["Rh", "4b", 0.5, 0.5, 0.5], ["Cu", "4c", 0.25, 0.25, 0.25], ["Al", "4d", 0.75, 0.75, 0.75]]}}, "notes_on_the_results": {"notes": ["No lower state came from starting with parallel or opposed spins."]}, "run_times": {"relaxation_and_ground_state": ["The learned potential PET-OMat, first guess at the structure, which DFT may not use (4 atoms): 7 s on 4 vCPUs (Intel Xeon).", "r²SCAN single point, 8 runs: from 6 s (4 atoms, 9×9×9 k-mesh, spin-polarised, light settings) to 21 s (8 atoms, 432 k-points, spin-polarised, light settings) on 4 vCPUs (AMD EPYC), summing to 83 s.", "r²SCAN relaxation, 2 runs (4 atoms): 9 s (9×9×9 k-mesh, 5 steps) and 25 s (16×16×16 k-mesh, 4 steps) on 4 vCPUs (AMD EPYC).", "r²SCAN single point with band energies (4 atoms, 1,024 k-points, bands at 145 k-points): 10 s on 4 vCPUs (AMD EPYC).", "Together these used 8.9 vCPU-minutes."]}}